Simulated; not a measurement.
{"formula": "Na2TlIrCl8", "space_group": "P2/m", "property": "band gap", "method": {"name": "HSE06, without phonons or spin–orbit coupling, but for the values that name the coupling", "program": "dft", "known_error": "We have no test on such crystals, and in our tests on nine compounds of Pd, Pt or Ir without moments, none an oxide, fluoride or chloride, HSE06 missed the measured gap by 0.3 eV on average, either way."}, "notes": ["In our tests on eight semiconductors of Ru or Ir, HSE06's gaps were 0.3 eV wider than measured on average, and r²SCAN's were the nearer in six.", "The change that spin–orbit coupling makes to the gap is from HSE06 made self-consistent with it.", "In our tests on five halides of Tl or Pb, HSE06's gap with the coupling was 0.4 to 1.0 eV narrower than the measured one.", "Coordinates of k are in the reciprocal axes of the conventional cell."], "values": {"band_gap_eV": 1.81, "gap_type": "indirect", "valence_top_at": "zone-boundary point k = (0.5, 0.5, −0.5)", "conduction_bottom_at": "Γ", "least_direct_gap_eV": 1.86, "least_direct_gap_at": "zone-boundary point k = (0.5, 0.5, −0.5)", "band_gap_with_spin_orbit_eV": 1.74, "least_direct_gap_with_spin_orbit_eV": 1.8}, "structure": {"cell": {"a": 5.949, "b": 7.748, "c": 6.281, "beta": 92.81}, "sites": [["Na", "2i", 0, 0.2639, 0], ["Tl", "1g", 0.5, 0, 0.5], ["Ir", "1h", 0.5, 0.5, 0.5], ["Cl", "2m", 0.2427, 0, 0.165], ["Cl", "2n", 0.273, 0.5, 0.1828], ["Cl", "4o", 0.2775, 0.2812, 0.6376]], "relaxed_in": "r²SCAN+rVV10", "starting_structure": "a calculated one from the Alexandria database"}, "ground_state": {"method": "r²SCAN+rVV10", "program": "dft", "energy_above_hull_meV_per_atom": 58, "band_gap_eV": 0.94, "band_gap_with_spin_orbit_eV": 0.89, "magnetic_order": "none"}, "run_times": {"this_property": ["HSE06 single point with band energies, 2 runs (12 atoms): 11 s (16 k-points, bands at 1 k-point) and 45 s (60 k-points, bands at 8 k-points) on 16 vCPUs (Intel Xeon).", "HSE06+SOC single point with band energies (12 atoms, 16 k-points, bands at 1 k-point): 92 s on 16 vCPUs (Intel Xeon).", "Together these used 39 vCPU-minutes."]}}